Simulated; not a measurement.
{"formula": "Na3Sc2MoO6", "space_group": "C2/m", "property": "orbital make-up of the electronic states", "method": {"name": "r²SCAN+U (U = 2.7 eV on Mo), with Löwdin's projections of the states", "program": "our DFT code", "known_error": "In our tests on eleven compounds of Cr to Ni, VASP's U, which acts on other orbitals than our DFT code's, gave the d states 1 to 9 points more of the valence edge, in one made the lowest empty state another band's, and moved the d states' centre up by up to 0.4 eV and the anion's p down by up to 0.6 in the five where those were compared, while another choice of orbitals often changes a share by 10 to 60% of itself."}, "notes": ["Our DFT code projects the states on free atoms' orbitals, made orthogonal by Löwdin's method, and our own script averages over energy, so counts and shares are approximate.", "A shell's centre is the mean energy of the middle 80% of its filled states, over all its element's atoms, and its marks are the means around their 10% and 90% points. Its count includes its share of the bonds, so a formally empty shell has one too.", "What a shell has below the lowest energy that is counted, as in the 2s bands of N, O and F, is left out, so its count can be short.", "Energies are from the valence-band top, and states are counted down to −12 eV. A shell may have gaps between its marks, so its centre is a mean and needn't be a level. Weight in a distant band can pull a mark far out, and the centre too.", "The U lowers the filled states of the shell that it acts on and raises the empty ones, so these figures depend on its size.", "The shares of the highest filled and the lowest empty state are means over any states that are degenerate with them. Those within 0.3 eV can differ, since a flatter band nearby can outweigh that state.", "The rest of the states lies in shells that aren't named, such as most elements' outer s, or in no orbital, as between the atoms. Most metals' empty p shells aren't projected on, so their neighbours' counts and shares take in part of that weight.", "The d shell of Sc is wide enough to take in part of the neighbours' states, so its weight in the filled states can be too high.", "The remaining notes are on the crystal's structure and ground state.", "The gap in r²SCAN+U may be too narrow, but a U on Mo or W can also open a gap in a crystal that is really a metal.", "r²SCAN+U can choose the wrong magnetic order, or give one to a crystal that really has none."], "structure": {"cell": {"a": 5.473, "b": 9.48, "c": 5.694, "beta": 108.68}, "sites": [["Na", "2a", 0, 0, 0], ["Na", "4g", 0, 0.3347, 0], ["Sc", "4h", 0, 0.1668, 0.5], ["Mo", "2d", 0, 0.5, 0.5], ["O", "4i", 0.2308, 0, 0.7075], ["O", "8j", 0.2383, 0.3308, 0.7073]], "relaxed_in": "r²SCAN+U (U = 2.7 eV on Mo)", "starting_structure": "a calculated one from the Alexandria database"}, "values": {"filled_shells": {"Sc 3d": {"electrons_per_atom": 1.2, "centre_eV": -3.67, "lower_mark_eV": -4.9, "upper_mark_eV": -2.5}, "Mo 4d": {"electrons_per_atom": 4.1, "centre_eV": -2.62, "lower_mark_eV": -5.2, "upper_mark_eV": -0.1}, "O 2p": {"electrons_per_atom": 5.1, "centre_eV": -3.21, "lower_mark_eV": -4.6, "upper_mark_eV": -1.9}}, "shares_within_0.3_eV_of_the_valence_band_top_percent": {"Mo 4d": 55, "O 2p": 39, "Sc 3d": 3, "the rest": 3}, "shares_within_0.3_eV_of_the_conduction_band_bottom_percent": {"Sc 3d": 54, "Mo 4d": 29, "O 2p": 11, "the rest": 5}, "shares_of_the_highest_filled_state_percent": {"Mo 4d": 51, "O 2p": 45, "Sc 3d": 1, "the rest": 3}, "shares_of_the_lowest_empty_state_percent": {"Sc 3d": 55, "Mo 4d": 29, "O 2p": 11, "the rest": 5}}, "ground_state": {"method": "r²SCAN+U", "program": "our DFT code", "energy_above_hull_meV_per_atom": 0, "magnetic_order": "antiferromagnetic"}, "run_times": {"this_property": ["Our DFT code, r²SCAN+U single point with density of states (24 atoms, 108 k-points, 864-point k-mesh for the density of states, spin-polarised): 1.8 min on 16 vCPUs (Intel Xeon)."]}}